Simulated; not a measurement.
{"material": "amorphous SiO₂/largely crystalline HfO₂ with an oxide layer of 75% V and 25% Ta", "family": "dipole layers between amorphous silica and largely crystalline hafnia", "design": {"dopant": "Ta", "codopant": "V", "share": 75}, "added_cations_1e14_per_cm2": {"Ta": 1.81, "V": 5.44}, "method": "Learned potentials made this structure. NEP89 quenched the two films, and PET-MAD relaxed them, and then, with every mass set to 25 u, melted the middle of the stack at 5000 K, held it at 3200 K for 4.5 ps, cooled it to 1400 K in 9 ps and then to 100 K, and relaxed it. r²SCAN at 500 eV (PAW, Γ point, dipole correction) then relaxed it for up to 12 steps, towards 0.12 eV/Å. Atoms tagged 0 stayed where the potentials put them, and those tagged 2 moved as one body. The undoped stacks' and crystalline oxides' values were calculated beforehand in the DFT code, with the same PAW files. A threshold shift is the vacuum step of a blank, which is the same stack with a layer of HfO₂, less this stack's.", "check_against_measurements": "This method missed its check: for six elements, differences between mean shifts were 0.32 V off, where 0.25 was allowed and predicting no change gives 0.44. That supports a large change's direction, and not its size. The other quantities are unchecked. No measured shift was compared for V.", "limits": "There is no silicon channel, gate metal or fixed charge, and the layer was put at the interface by hand. The potentials have no explicit long-range electrostatics. PET-MAD's energies favour large dipoles more than r²SCAN's do, so it probably exaggerates differences between layers. The slab's free faces can set its gap. The melt's height is fixed by an assumed volume for each oxide, which the added thickness mostly repeats.", "note": "This is one small glass. Its step scatters from glass to glass by 0.6 to 1.2 V, depending on the layer, so only the mean of many is a prediction. A state's shares are as the DFT code divides it among the atoms, and another division would give other shares.", "zero_of_the_shifts": "The blank only adds HfO₂ to HfO₂, which should shift nothing, yet its vacuum step lies 0.26 ± 0.05 V from that of the stack with no layer, for an unknown cause. So the zero of these shifts is unsure by about that much, and those from the blank were mostly more negative than the measured ones.", "threshold_shift_of_all_cells_V": {"mean": -0.383, "standard_error": 0.068, "cells": 124, "mean_from_the_stack_with_no_layer": -0.123}, "r2SCAN": {"vacuum_step_hafnia_less_silica_eV": -1.238, "slab_gap_eV": 2.411, "highest_filled_state_shares": {"Si": 0.0, "O": 0.95, "Hf": 0.05, "V": 0.0, "Ta": 0.0}, "lowest_empty_state_shares": {"Si": 0.0, "O": 0.28, "Hf": 0.01, "V": 0.69, "Ta": 0.01}, "threshold_shift_V": -0.154, "largest_force_left_eV_per_angstrom": 0.096, "dopants": {"Ta": {"effective_coordination_number": 4.29, "oxygen_bond_angstrom": 1.883, "share_of_its_oxygens_on_Si": 0.11, "share_of_its_oxygens_on_Hf": 0.44}, "V": {"effective_coordination_number": 3.69, "oxygen_bond_angstrom": 1.702, "share_of_its_oxygens_on_Si": 0.0, "share_of_its_oxygens_on_Hf": 0.57}}, "Si_O_Si_bridges": 47, "oxygens_on_one_Si": 2, "O_O_bonds": 0}, "structure_from_the_learned_potentials": {"cell_angstrom": [10.5, 10.5, 30.0], "elements": "Si O O O O O O O O O Si Si O Si O O O O O Si O O Si Si Si O O Si O O O O O Si Si Si Si O O O Si O Si O O Si O Si O O O O O O O Si Si O O Si O Si Si O O Si O O O O O Si Hf Hf O Hf Hf O O O Hf O Hf O O O O O O O O O O O Hf Hf O O O O O O O O O O O Hf O O O Hf O Hf Hf O Hf O O Hf O Hf Hf O O Hf O O Hf O O Hf Hf O Hf O O O Hf O Hf O O Hf O O V V O O V O O V O V Ta O O O O O O O O O O O Ta O O V", "tags": "0100100000001111101000011001101000111101010101101010101100100110000111101112121222122222222111221122211212211212121112121222111221112121111212211111111111111111111111111111", "positions_angstrom": [[1.001, 0.464, 6.315], [0.751, 9.181, 10.004], [0.733, 9.462, 5.689], [10.414, 1.648, 5.974], [2.644, 8.767, 11.809], [9.079, 9.995, 8.653], [3.467, 5.588, 7.528], [7.79, 6.24, 5.327], [2.524, 7.428, 5.702], [0.857, 7.606, 7.64], [3.625, 1.691, 6.779], [9.263, 5.832, 5.91], [8.641, 1.327, 12.345], [4.104, 9.381, 11.579], [6.034, 1.921, 12.387], [7.541, 3.892, 12.253], [7.21, 6.533, 11.731], [1.061, 4.887, 7.877], [0.272, 10.089, 12.379], [0.24, 6.236, 8.27], [2.949, 3.075, 7.266], [9.174, 3.035, 8.007], [0.988, 7.881, 6.038], [8.034, 5.174, 11.414], [2.998, 4.33, 11.413], [4.939, 6.402, 5.379], [7.831, 2.153, 5.949], [10.219, 1.086, 11.947], [0.19, 6.341, 9.849], [4.55, 7.909, 7.459], [4.828, 1.747, 10.157], [6.599, 3.22, 8.007], [0.977, 0.293, 7.921], [2.572, 4.368, 8.14], [7.487, 2.34, 11.799], [0.06, 10.417, 9.206], [0.37, 6.024, 11.419], [7.404, 8.948, 10.498], [10.41, 6.859, 5.318], [5.304, 8.387, 12.069], [3.802, 6.824, 6.494], [7.711, 2.3, 10.187], [9.294, 2.764, 6.383], [8.01, 4.798, 9.808], [5.089, 1.95, 6.111], [6.41, 7.752, 11.043], [3.011, 4.285, 9.748], [7.906, 3.385, 8.984], [0.532, 2.245, 12.718], [3.947, 0.714, 8.012], [4.059, 0.319, 12.317], [9.305, 6.053, 7.534], [10.427, 1.119, 10.313], [6.349, 5.993, 7.489], [1.53, 4.953, 11.712], [4.554, 1.749, 11.746], [7.565, 9.588, 8.983], [6.233, 4.165, 5.552], [0.519, 7.476, 12.111], [6.339, 5.727, 5.882], [6.504, 0.295, 8.757], [4.956, 0.463, 9.203], [1.047, 8.902, 11.576], [2.498, 0.951, 5.867], [7.126, 8.416, 7.964], [6.422, 2.822, 6.42], [9.533, 4.225, 5.658], [9.527, 5.369, 11.96], [5.647, 7.118, 9.762], [3.347, 2.806, 11.934], [4.427, 9.658, 10.007], [5.906, 7.376, 8.194], [1.762, 2.976, 20.491], [8.767, 3.03, 20.606], [1.81, 9.447, 19.049], [8.76, 7.082, 24.254], [5.308, 8.315, 20.554], [1.756, 8.337, 22.669], [3.465, 9.522, 21.045], [1.759, 0.362, 22.864], [3.508, 9.749, 23.153], [5.258, 8.337, 22.671], [5.644, 3.758, 17.205], [0.012, 5.933, 24.677], [3.508, 3.126, 24.624], [8.759, 5.61, 22.868], [0.009, 8.372, 24.626], [5.257, 3.086, 22.668], [7.005, 3.125, 24.624], [7.008, 8.375, 24.629], [3.51, 0.686, 24.678], [6.842, 7.196, 20.184], [1.694, 4.2, 18.853], [2.7, 1.321, 14.861], [3.509, 4.497, 23.153], [0.009, 9.747, 23.156], [2.677, 7.1, 17.292], [10.307, 9.972, 17.298], [0.009, 3.124, 24.622], [7.008, 0.685, 24.682], [1.759, 3.087, 22.668], [6.954, 9.613, 21.078], [3.953, 4.856, 16.551], [3.509, 5.935, 24.68], [0.07, 9.23, 20.926], [8.758, 8.337, 22.671], [5.261, 0.361, 22.864], [0.029, 0.128, 19.294], [5.879, 2.256, 18.616], [5.258, 5.611, 22.865], [3.717, 1.809, 20.488], [7.008, 9.748, 23.158], [8.231, 9.434, 14.98], [1.76, 7.082, 24.251], [5.317, 3.218, 20.474], [3.828, 0.85, 17.323], [6.996, 0.418, 19.24], [8.758, 0.361, 22.869], [6.92, 10.37, 17.135], [5.259, 1.832, 24.252], [7.166, 1.747, 20.687], [8.758, 1.833, 24.253], [5.258, 7.082, 24.254], [7.007, 5.936, 24.678], [0.086, 0.637, 14.828], [3.363, 0.312, 19.247], [5.243, 9.844, 19.172], [0.009, 0.685, 24.678], [1.76, 1.834, 24.251], [10.262, 1.63, 20.674], [8.28, 6.387, 15.122], [1.932, 8.169, 20.564], [7.007, 4.498, 23.153], [6.113, 7.938, 15.982], [0.01, 4.498, 23.152], [8.882, 1.519, 18.394], [7.042, 4.243, 21.038], [3.787, 7.16, 19.927], [8.506, 8.174, 20.579], [1.761, 5.612, 22.861], [1.076, 2.447, 14.595], [3.505, 8.376, 24.623], [8.758, 3.086, 22.669], [3.159, 5.602, 18.654], [3.241, 6.882, 14.596], [9.226, 4.025, 18.748], [6.799, 6.265, 15.678], [9.081, 2.912, 17.356], [0.772, 8.182, 15.258], [8.63, 9.643, 19.235], [4.147, 1.032, 15.696], [1.475, 6.443, 19.726], [4.876, 4.545, 18.941], [2.452, 7.899, 15.825], [0.048, 4.207, 21.012], [0.024, 5.502, 19.04], [10.064, 9.596, 15.565], [6.79, 5.45, 17.169], [10.37, 2.923, 16.223], [1.637, 1.449, 19.067], [5.425, 10.445, 14.922], [3.942, 5.126, 12.506], [4.949, 2.512, 15.646], [0.028, 5.979, 17.535], [2.301, 4.034, 14.513], [9.476, 6.582, 19.869], [7.633, 3.094, 16.583], [3.191, 9.318, 15.843], [3.825, 5.131, 14.506], [5.774, 5.22, 14.653], [3.437, 4.253, 21.021], [6.654, 9.563, 15.739]]}, "structure_after_r2SCAN": {"cell_angstrom": [10.5, 10.5, 30.0], "elements": "Si O O O O O O O O O Si Si O Si O O O O O Si O O Si Si Si O O Si O O O O O Si Si Si Si O O O Si O Si O O Si O Si O O O O O O O Si Si O O Si O Si Si O O Si O O O O O Si Hf Hf O Hf Hf O O O Hf O Hf O O O O O O O O O O O Hf Hf O O O O O O O O O O O Hf O O O Hf O Hf Hf O Hf O O Hf O Hf Hf O O Hf O O Hf O O Hf Hf O Hf O O O Hf O Hf O O Hf O O V V O O V O O V O V Ta O O O O O O O O O O O Ta O O V", "tags": "0100100000001111101000011001101000111101010101101010101100100110000111101112121222122222222111221122211212211212121112121222111221112121111212211111111111111111111111111111", "positions_angstrom": [[1.001, 0.464, 6.315], [0.754, 9.21, 10.022], [0.733, 9.462, 5.689], [10.414, 1.648, 5.974], [2.651, 8.81, 11.814], [9.079, 9.995, 8.653], [3.467, 5.588, 7.528], [7.79, 6.24, 5.327], [2.524, 7.428, 5.702], [0.857, 7.606, 7.64], [3.625, 1.691, 6.779], [9.263, 5.832, 5.91], [8.684, 1.389, 12.353], [4.12, 9.406, 11.57], [6.048, 1.965, 12.347], [7.571, 3.929, 12.253], [7.275, 6.569, 11.717], [1.061, 4.887, 7.877], [0.283, 10.154, 12.404], [0.24, 6.236, 8.27], [2.949, 3.075, 7.266], [9.174, 3.035, 8.007], [0.988, 7.881, 6.038], [8.08, 5.196, 11.401], [3.085, 4.41, 11.36], [4.939, 6.402, 5.379], [7.831, 2.153, 5.949], [10.243, 1.155, 11.899], [0.204, 6.372, 9.845], [4.55, 7.909, 7.459], [4.821, 1.774, 10.126], [6.599, 3.22, 8.007], [0.977, 0.293, 7.921], [2.572, 4.368, 8.14], [7.512, 2.379, 11.799], [0.056, 10.417, 9.195], [0.409, 6.071, 11.414], [7.414, 8.965, 10.498], [10.41, 6.859, 5.318], [5.32, 8.409, 12.06], [3.802, 6.824, 6.494], [7.721, 2.309, 10.188], [9.294, 2.764, 6.383], [8.026, 4.803, 9.8], [5.089, 1.95, 6.111], [6.428, 7.764, 11.041], [3.031, 4.284, 9.716], [7.906, 3.385, 8.984], [0.59, 2.38, 12.507], [3.947, 0.714, 8.012], [4.073, 0.362, 12.267], [9.305, 6.053, 7.534], [10.415, 1.131, 10.274], [6.349, 5.993, 7.489], [1.642, 5.084, 11.7], [4.568, 1.798, 11.712], [7.565, 9.588, 8.983], [6.233, 4.165, 5.552], [0.498, 7.527, 12.11], [6.339, 5.727, 5.882], [6.504, 0.295, 8.757], [4.959, 0.473, 9.198], [1.055, 8.945, 11.59], [2.498, 0.951, 5.867], [7.126, 8.416, 7.964], [6.422, 2.822, 6.42], [9.533, 4.225, 5.658], [9.587, 5.354, 11.934], [5.664, 7.121, 9.765], [3.388, 2.885, 11.923], [4.437, 9.664, 9.996], [5.906, 7.376, 8.194], [1.882, 3.312, 20.067], [8.937, 3.412, 20.196], [1.987, 9.798, 18.629], [8.914, 7.47, 23.832], [5.469, 8.704, 20.146], [1.911, 8.725, 22.248], [3.622, 9.921, 20.624], [1.914, 0.75, 22.443], [3.663, 10.137, 22.732], [5.413, 8.725, 22.25], [5.895, 4.156, 16.833], [0.166, 6.321, 24.256], [3.663, 3.514, 24.203], [8.914, 5.998, 22.446], [0.164, 8.76, 24.205], [5.412, 3.474, 22.247], [7.159, 3.513, 24.202], [7.163, 8.763, 24.208], [3.665, 1.074, 24.256], [6.995, 7.575, 19.79], [1.82, 4.538, 18.458], [2.941, 1.598, 14.5], [3.664, 4.886, 22.732], [0.164, 10.135, 22.734], [2.955, 7.386, 17.056], [10.402, 10.074, 16.982], [0.164, 3.512, 24.201], [7.162, 1.073, 24.261], [1.914, 3.475, 22.247], [7.093, 10.001, 20.667], [4.135, 5.145, 16.329], [3.664, 6.323, 24.259], [0.24, 9.608, 20.518], [8.913, 8.725, 22.25], [5.415, 0.749, 22.442], [0.196, 0.468, 18.89], [6.096, 2.614, 18.187], [5.412, 6.0, 22.443], [3.87, 2.206, 20.049], [7.163, 10.136, 22.736], [8.477, 9.74, 14.597], [1.915, 7.47, 23.83], [5.534, 3.553, 20.062], [4.045, 1.276, 16.948], [7.153, 0.773, 18.843], [8.912, 0.749, 22.447], [7.185, 10.697, 16.773], [5.414, 2.221, 23.83], [7.321, 2.129, 20.283], [8.913, 2.221, 23.832], [5.413, 7.471, 23.832], [7.162, 6.324, 24.256], [0.39, 0.939, 14.74], [3.521, 0.682, 18.838], [5.399, 10.214, 18.742], [0.164, 1.073, 24.257], [1.915, 2.222, 23.83], [10.455, 2.015, 20.269], [8.543, 6.731, 14.816], [2.096, 8.536, 20.157], [7.162, 4.886, 22.732], [6.372, 8.281, 15.638], [0.164, 4.886, 22.731], [9.09, 1.878, 17.987], [7.228, 4.619, 20.623], [3.942, 7.509, 19.65], [8.66, 8.535, 20.17], [1.916, 6.0, 22.44], [1.282, 2.722, 14.314], [3.66, 8.764, 24.202], [8.913, 3.475, 22.248], [3.374, 5.869, 18.469], [3.527, 7.088, 14.376], [9.387, 4.407, 18.33], [7.072, 6.61, 15.407], [9.266, 3.274, 16.964], [1.112, 8.461, 14.968], [8.788, 10.041, 18.884], [4.398, 1.402, 15.328], [1.636, 6.779, 19.39], [5.182, 4.922, 18.602], [2.768, 8.174, 15.581], [0.186, 4.597, 20.595], [0.205, 5.879, 18.63], [10.317, 9.814, 15.221], [7.092, 5.839, 16.915], [10.58, 3.31, 15.88], [1.789, 1.796, 18.628], [5.696, 10.824, 14.586], [4.141, 5.226, 12.306], [5.1, 2.947, 15.222], [0.244, 6.34, 17.121], [2.488, 4.308, 14.336], [9.636, 6.992, 19.403], [7.836, 3.442, 16.153], [3.554, 9.576, 15.588], [4.061, 5.323, 14.326], [6.033, 5.468, 14.508], [3.56, 4.68, 20.53], [6.918, 9.901, 15.372]]}, "run_times": ["melt and quench of 2 cells with the learned potential PET-MAD, 64 runs (172 atoms): 4,335 to 5,712 s each on 4 vCPUs (AMD EPYC).", "r²SCAN relaxation, 128 runs (172 atoms): 114 to 1,247 s each on 16 vCPUs (AMD EPYC, Intel Xeon).", "HSE06 single point, 4 runs (172 atoms): 740 to 2,369 s each on 16 vCPUs (AMD EPYC, Intel Xeon)."]}